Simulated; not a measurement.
{"formula": "Sr2PdAg2", "space_group": "C2/m", "property": "electric field gradients and quadrupole couplings", "method": {"name": "r²SCAN", "program": "our DFT code", "known_error": "In our tests on 74 crystals, 83 quadrupole couplings of various elements lay typically 10% from the measured ones, and within 25% four times in five, though small ones can be far off."}, "notes": ["The gradients are for atoms at rest. Vzz is the tensor's principal value of largest size. A coupling is the size of eQVzz/h, for the isotope's tabulated quadrupole moment Q (Stone, IAEA, INDC(NDS)-0833, 2021). A site's number counts its element's sites in the structure's order.", "The gradient at Pd is what is left of large parts that cancel. In our repeats of gradients over 0.3 × 10²¹ V/m² that passed our other checks, our DFT code's and VASP's sizes differed by over a quarter at 3 of 36 sites of Pd and 12 of 55 of Pt."], "caution": "Some of these results are doubtful; see the notes after them.", "structure": {"cell": {"a": 11.273, "b": 4.545, "c": 11.751, "beta": 116.51}, "sites": [["Sr", "4i", 0.0273, 0, 0.3476], ["Sr", "4i", 0.1994, 0, 0.1243], ["Pd", "4i", 0.2804, 0, 0.669], ["Ag", "4i", 0.359, 0, 0.4399], ["Ag", "4i", 0.4844, 0, 0.112]], "relaxed_in": "r²SCAN", "starting_structure": "a calculated one from the Alexandria database"}, "values": {"sites": {"Sr1": {"Vzz_1e21_V_per_m2": 2.75, "asymmetry": 0.14, "isotope": "87Sr", "quadrupole_coupling_size_MHz": 20.3, "highest_NQR_line_MHz": 3.37}, "Sr2": {"Vzz_1e21_V_per_m2": 2.08, "asymmetry": 0.09, "isotope": "87Sr", "quadrupole_coupling_size_MHz": 15.3, "highest_NQR_line_MHz": 2.56}, "Pd": {"Vzz_1e21_V_per_m2": 4.45, "asymmetry": 0.8, "Vzz_axis": "at 84° to its shortest bond (to Ag)", "isotope": "105Pd", "quadrupole_coupling_size_MHz": 71.0, "highest_NQR_line_MHz": 19.4}, "Ag1": {"Vzz_1e21_V_per_m2": 6.18, "asymmetry": 0.15}, "Ag2": {"Vzz_1e21_V_per_m2": -7.25, "asymmetry": 0.55}}}, "ground_state": {"method": "r²SCAN", "program": "our DFT code", "energy_above_hull_meV_per_atom": 38, "magnetic_order": "none"}, "notes_on_the_results": {"notes": ["By Löwdin's projections, Pd's d orbitals hold 9.53 electrons, and dxy + dx²−y² − (dxz + dyz)/2 − dz² is −0.01, with z along the axis of Vzz. These counts move charge from anions to cations, so they compare only between sites with like neighbours, and to about 0.03 electron. A positive imbalance makes Vzz more positive, but uneven p orbitals, which aren't counted, often outweigh it.", "At Sr1, Sr2, Ag1 and Ag2, a coarser mesh of k-points may change the gradient by up to a quarter, or by 0.04 × 10²¹ V/m² where it is small."]}, "run_times": {"this_property": ["Our DFT code, r²SCAN single point with electric field gradients, 2 runs (10 atoms): 26 s (864 k-points) and 53 s (1,620 k-points) on 16 vCPUs (AMD EPYC).", "Our DFT code, r²SCAN single point (10 atoms, 384 k-points): 26 s on 16 vCPUs (AMD EPYC).", "Together these used 28 vCPU-minutes."]}}